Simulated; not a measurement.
{"formula": "TlAlF4", "space_group": "C2/c", "property": "lattice thermal conductivity", "of": {"temperature_K": 300}, "method": {"name": "the phonons' Boltzmann equation with three-phonon, four-phonon and isotope scattering, and wave-like tunnelling between branches, on forces from r²SCAN", "program": "The DFT code, phono3py 4.13 and FourPhonon 1.3, with our own scripts for the force constants", "known_error": "In our test of r²SCAN near 300 K on 7 crystals with such strongly damped phonons, it was typically a factor of 1.4 from the measured value, and mostly too low."}, "notes": ["The crystal is taken as perfectly ordered, and any mixing of its elements on one kind of site, as in a solid solution, would usually lower the conductivity, and greatly if their masses differ widely.", "The conductivity is a mean over directions, for the perfect lattice as it is at 0 K, whether or not that survives to this temperature.", "The force constants were fitted to the forces in 118 randomly displaced supercells, with Born charges found by perturbation theory with r²SCAN.", "The strongest bonds set the cubic forces' share, which says little of a loosely held atom.", "The carriers' medians are weighted by the heat that each mode carries, and that of the free path needn't be the product of the other two. These medians follow whichever modes still carry the heat, so more scattering can raise them.", "The carriers' speed along a direction is only its part that way, and the figures that name no direction are of the mean.", "Branches are counted from the lowest at each wavevector.", "The phonons' mesh has 726 wavevectors, and a listed mode's share of the heat is that of all its equivalent wavevectors together. The modes nearest Γ also stand for the longer waves that the mesh misses, so their shares, and those of the lowest frequencies, depend on the mesh. The four-phonon rates are sampled at random, so the lifetime and share of a mode that is scattered mostly that way can be far off.", "Tunnelling between branches is in the conductivity, and is left out of the shares of the heat and of the medians.", "Wavevectors q are in the reciprocal axes of the conventional cell.", "The vibrations are calculated without spin–orbit coupling, which can shift them with such heavy atoms.", "The remaining notes are on the crystal's structure and ground state.", "Without spin–orbit coupling, the gap in r²SCAN of a halide of Tl or Pb is typically about 10% too narrow.", "With spin–orbit coupling a gap in r²SCAN is usually too narrow, so it needn't be nearer the real one than the gap without."], "caution": "Some of these results are doubtful; see the notes after them.", "values": {"conductivity_W_per_m_K": 2.4, "conductivity_by_axis_W_per_m_K": {"a": 0.96, "b": 3.2, "c": 3.5}, "principal_conductivities_W_per_m_K": [0.57, 3.2, 3.5], "isotopically_pure_conductivity_W_per_m_K": 2.4, "conductivity_in_100_nm_grains_W_per_m_K": 2.4, "conductivity_by_axis_within_one_100_nm_grain_W_per_m_K": {"a": 0.94, "b": 3.2, "c": 3.4}, "frequency_below_which_heat_is_carried_in_100_nm_grains_cm-1": {"50%": 315, "90%": 505}, "percent_of_heat_by_the_lowest_three_branches_in_100_nm_grains": 7, "lattice_thermal_diffusivity_mm2_per_s": 0.98, "isochoric_heat_capacity_MJ_per_m3_K": 2.49, "heat_carriers": {"median_free_path_nm": 2.1, "median_speed_km_per_s": 2.8, "median_lifetime_ps": 0.76, "percent_of_heat_capacity_that_carries_half_the_heat": 12}, "heat_carriers_along_the_best_direction": {"median_speed_km_per_s": 2.3, "median_lifetime_ps": 0.76, "percent_of_heat_capacity_that_carries_half_the_heat": 8.3}, "heat_carriers_along_the_worst_direction": {"median_speed_km_per_s": 1.1, "median_lifetime_ps": 0.67, "percent_of_heat_capacity_that_carries_half_the_heat": 2.0}, "frequency_below_which_heat_is_carried_cm-1": {"50%": 315, "90%": 505}, "percent_of_heat_by_frequency_cm-1": {"0 to 100": 15, "100 to 200": 19, "200 to 300": 13, "300 to 400": 26, "400 to 500": 16, "500 to 600": 6, "over 600": 4}, "percent_of_heat_by_branch": {"1": 2, "2": 2, "3": 3, "4": 2, "5": 1, "6": 1, "7 to 36": 88}, "modes_that_carry_the_most_heat": [{"branch": 25, "at": "q = (1/3, 1/11, 0)", "equivalent_wavevectors": 4, "frequency_cm-1": 357, "speed_km_per_s": 6.7, "lifetime_ps": 1.0, "percent_of_heat": 0.3}, {"branch": 25, "at": "q = (1/3, 1/11, 1/11)", "equivalent_wavevectors": 4, "frequency_cm-1": 367, "speed_km_per_s": 6.5, "lifetime_ps": 0.88, "percent_of_heat": 0.2}, {"branch": 1, "at": "q = (0, 0, 1/11)", "equivalent_wavevectors": 2, "frequency_cm-1": 10, "speed_km_per_s": 2.1, "lifetime_ps": 9.1, "percent_of_heat": 0.2}, {"branch": 25, "at": "q = (1/3, 0, −1/11)", "equivalent_wavevectors": 2, "frequency_cm-1": 356, "speed_km_per_s": 8.0, "lifetime_ps": 1.1, "percent_of_heat": 0.2}, {"branch": 3, "at": "q = (0, 1/11, 0)", "equivalent_wavevectors": 2, "frequency_cm-1": 22, "speed_km_per_s": 3.5, "lifetime_ps": 3.3, "percent_of_heat": 0.2}, {"branch": 25, "at": "q = (1/3, 1/11, −1/11)", "equivalent_wavevectors": 4, "frequency_cm-1": 377, "speed_km_per_s": 5.6, "lifetime_ps": 1.0, "percent_of_heat": 0.2}, {"branch": 25, "at": "q = (2/3, 2/11, 1/11)", "equivalent_wavevectors": 4, "frequency_cm-1": 378, "speed_km_per_s": 5.8, "lifetime_ps": 0.82, "percent_of_heat": 0.2}, {"branch": 26, "at": "q = (2/3, 2/11, 2/11)", "equivalent_wavevectors": 4, "frequency_cm-1": 402, "speed_km_per_s": 6.0, "lifetime_ps": 0.8, "percent_of_heat": 0.2}], "heat_capacity_weighted_anharmonic_linewidth_percent_of_frequency": 7.6, "that_linewidth_without_four_phonon_scattering_percent": 4.3, "cubic_forces_at_classical_thermal_displacements_percent_of_harmonic": 16, "four_phonon_percent_of_heat_carrying_phonons_scattering": 21, "tunnelling_percent_of_conductivity": 19}, "structure": {"cell": {"a": 13.588, "b": 5.071, "c": 5.097, "beta": 111.46}, "sites": [["Tl", "4e", 0, 0.2383, 0.25], ["Al", "4c", 0.25, 0.25, 0], ["F", "8f", 0.1126, 0.3133, 0.8568], ["F", "8f", 0.2291, 0.0375, 0.2662]], "relaxed_in": "r²SCAN", "starting_structure": "a calculated one from the Materials Project"}, "ground_state": {"method": "r²SCAN", "program": "dft", "energy_above_hull_meV_per_atom": 0, "magnetic_order": "none"}, "notes_on_the_results": {"notes": ["The direction of the lowest principal value lies along the normal to b and c.", "The conductivity would be 31% higher without four-phonon scattering, and 3% lower in the relaxation-time approximation.", "The grains' walls are taken to scatter every phonon. The conductivity in grains includes 0.45 W/(m K) of tunnelling, which was calculated again with the walls' scattering added to the modes' widths. The values by axis within one grain include tunnelling.", "Tunnelling isn't calculated again for the mean values without four-phonon scattering and with one isotope of each element, but is held at 0.45 W/(m K).", "By the fitted force constants, the lowest optical mode at Γ is 22 cm⁻¹, moving the atoms mostly along a, with 99% of its kinetic energy on Tl; and the lowest mode of the waves that double the cell, at q = (1/2, 1/2, 1/2), is 11 cm⁻¹, with 100% of its kinetic energy on Tl. Under 40 cm⁻¹ the fit can be off by tens of cm⁻¹, and can hide a weak instability. A mode can be low because its atoms are heavy, so these shares needn't show which atom is held most loosely.", "At 300 K its phonons are strongly damped. Heat then also shifts their frequencies, which is left out, and can change the value by a third or more.", "A separate calculation of its harmonic spectrum, by frozen waves, found no imaginary mode at its own wavevectors."]}, "run_times": {"this_property": ["Drawing of randomly displaced supercells: 2 s on 4 vCPUs (AMD EPYC).", "r²SCAN single point, 44 runs: from 6 s (60 atoms, 6 k-points) to 13 s (60 atoms, 12 k-points) on 16 vCPUs (AMD EPYC), summing to 6.5 min.", "r²SCAN single point, 78 runs: from 10 s (36 atoms, 2×2×2 k-mesh) to 28 s (48 atoms, 2×2×2 k-mesh) on 4 vCPUs (AMD EPYC), summing to 24 min.", "r²SCAN DFPT permittivity and Born charges with their ground state (12 atoms, 60 k-points, further k-points of its own for the field's response): 10 s on 16 vCPUs (AMD EPYC).", "phono3py and FourPhonon, phonon Boltzmann transport with three-phonon scattering and randomly sampled four-phonon processes, after a fit of force constants to given forces (12 atoms, 726 three-phonon q-points): 5.3 min on 16 vCPUs (AMD EPYC).", "Together these used 4.8 vCPU-hours."]}}